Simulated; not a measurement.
{"formula": "InAl7N8", "space_group": "Cm", "property": "a dopant's or impurity's charge states, levels and formation energy", "of": {"defect": "Be on In's site"}, "series": ["Guests on In's site in InAl7N8 (Cm)", "Be on In's site in different crystals"], "results": {"r²SCAN": {"method": {"name": "r²SCAN supercell at one k-point, searched from several starting structures in PBEsol, corrected for its size, and set against HSE06's band edges, with the energies of the states that are stable or nearly so from a larger supercell of 128 atoms", "program": "VASP 6.6.1 for the supercells and the alignment of the band edges, and our DFT code for the host's permittivities, gap in HSE06 and competing phases, with our own scripts for the search, the relaxations and the size correction", "known_error": "As it's run here, 23 levels of single acceptors were 0.20 eV from measured ones on average, or 48% of their mean depth, and mostly too deep. It gave no value for 1 more, which may be the harder ones. The tests of the method as it's run here weren't blind: the calculation, and our rules for which values count, were refined after results on those cases had been seen, though nothing was fitted to them. With earlier builds and no larger supercell, a blind test missed our pass mark on 15 acceptors, whose depths were 0.20 eV from measured ones on average (75% of the mean depth), and mostly too large. Localised holes have come out as much as 0.8 eV too deep, which for Zn in Ga₂O₃ was 108% of the measured depth. Formation energies were checked only for 8 interstitial 3d metals in Si, and were 0.43 eV (16%) from measured ones on average, and mostly too low.", "formation_energies": "They are VASP's, all raised by 0.06 eV, which is our DFT code's difference from it on single points at a charge of −1, each with its own elements. That is because VASP's PAW files here are lighter."}, "values": {"host_band_gap_in_HSE06_eV": 4.53, "stable_charges": [0, -1], "further_charges_may_be_stable": true, "transition_levels": [{"charges": "0/-1", "rests_on": "the carrier's orbital in the distorted cell without it, which avoids self-interaction", "above_valence_band_eV": 1.32, "below_conduction_band_eV": 3.21, "kind": "hole localised at the defect"}], "formation_energy_with_fermi_level_at_valence_band_top_eV": {"+1": 2.09, "0": 1.27, "-1": 2.59}, "formation_energy_with_fermi_level_in_mid_gap_eV": 0.33, "growth_for_these_energies": {"chemical_potentials_from_elements_at_0_K_eV": {"Be": -1.89, "In": 0.0}, "in_equilibrium_with": ["the phases into which the crystal would decompose, in its place", "elemental In", "solid InN from the Materials Project", "solid Be₃N₂ from the Materials Project"]}, "unpaired_electrons": {"0": 1, "-1": 0}, "capture_of_a_carrier": {"charge_before": 0, "captures": "electron", "zero_phonon_line_eV": 3.21, "relaxation_energy_eV": 1.07, "mean_phonon_energy_meV": 63, "huang_rhys_factor": 16.9, "classical_barrier_to_nonradiative_capture_eV": 1.07, "emission_peak_if_radiative_eV": 2.14, "emission_width_at_300_K_eV": 0.67}}, "bader_charges": {"method": "Bader's partition of r²SCAN's density in our DFT code, on VASP's structures and spins, in units of e. They are usually much smaller than formal charges.", "by_the_cell's_charge": {"−1": {"atom_that_it_replaces": 1.54, "nearest_neighbours": [{"element": "N", "count": 4, "mean_charge": -2.49, "in_the_perfect_crystal": -2.27}]}}}, "second_code": {"method": "Our DFT code repeated the stable states in r²SCAN as single points on VASP's structures and spins, with its own PAW files and its own energies of the elements. It then searched each for a lower electronic state, with the spin free and the atoms held. The structures, the band edges, any change in a larger supercell and any hydrogen-like estimate are taken from the first calculation, so those aren't checked. For a localised carrier only the closed shell at its structure was repeated, since its energy is taken from that.", "levels_above_valence_band": {"(0/−1)": {"VASP_eV": 1.32, "dft_eV": 1.31, "difference_as_percent_of_the_gap": -0.2}}, "formation_energy_from_the_elements_in_mid_gap": {"VASP_eV": -1.63, "dft_eV": -1.56, "difference_as_percent": 3.9}, "search_by_charge": {"−1": "It found no state more than 0.05 eV lower."}}}, "HSE06": {"method": {"name": "HSE06 supercell at one k-point, with the atoms relaxed from where r²SCAN left them after a search in PBEsol, and from its own state with a further hole, and corrected for its size, with r²SCAN's changes of energy in a larger supercell of 128 atoms", "program": "Our DFT code, after the semilocal runs in VASP 6.6.1, with our own scripts for the search, the relaxations and the size correction", "known_error": "As it's run here, 22 levels of single acceptors were 0.12 eV from measured ones on average, or 29% of their mean depth. It gave no value for 2 more, which may be the harder ones. The tests of the method as it's run here weren't blind: the calculation, and our rules for which values count, were refined after results on those cases had been seen, though nothing was fitted to them. It usually binds a localised hole less deeply than the study in r²SCAN does."}, "values": {"host_band_gap_eV": 4.54, "stable_charges": [0, -1], "further_charges_may_be_stable": true, "transition_levels": [{"charges": "0/-1", "above_valence_band_eV": 1.03, "below_conduction_band_eV": 3.51}], "capture_of_a_carrier": {"charge_before": 0, "captures": "electron", "zero_phonon_line_eV": 3.51, "relaxation_energy_eV": 1.16, "mean_phonon_energy_meV": 63, "huang_rhys_factor": 18.4, "classical_barrier_to_nonradiative_capture_eV": 1.19, "emission_peak_if_radiative_eV": 2.35, "emission_width_at_300_K_eV": 0.7}}}, "DD-RSH-CAM": {"method": {"name": "DD-RSH-CAM supercell at one k-point, with the atoms relaxed from where r²SCAN left them after a search in PBEsol, and from its own state with a further hole, and corrected for its size, with r²SCAN's changes of energy in a larger supercell of 128 atoms", "program": "Our DFT code, after the semilocal runs in VASP 6.6.1, with our own scripts for the search, the relaxations and the size correction", "known_error": "As it's run here, 20 levels of single acceptors were 0.53 eV from measured ones on average, or 122% of their mean depth, and mostly too deep. We count that as a miss. It gave no value for 4 more, which may be the harder ones. The tests of the method as it's run here weren't blind: the calculation, and our rules for which values count, were refined after results on those cases had been seen, though nothing was fitted to them. Localised holes have come out over 1 eV too deep, which for Li in MgO is over 150% of the measured depth."}, "values": {"host_band_gap_eV": 5.22, "stable_charges": [3, 0, -1], "further_charges_may_be_stable": true, "transition_levels": [{"charges": "+3/0", "above_valence_band_eV": 0.54, "below_conduction_band_eV": 4.68}, {"charges": "0/-1", "above_valence_band_eV": 1.72, "below_conduction_band_eV": 3.5}], "capture_of_a_carrier": {"charge_before": 0, "captures": "electron", "zero_phonon_line_eV": 3.5, "relaxation_energy_eV": 1.24, "mean_phonon_energy_meV": 65, "huang_rhys_factor": 19.0, "classical_barrier_to_nonradiative_capture_eV": 1.03, "emission_peak_if_radiative_eV": 2.26, "emission_width_at_300_K_eV": 0.72}}}}, "formation_energy_from_the_elements_in_mid_gap": {"about": "The guest comes from its element at 0 K, and any atom that it replaces returns to its own, so no compound limits their chemical potentials. The Fermi level is in the middle of HSE06's gap, and each method has its own lowest charge there. The elements have r²SCAN's structures and magnetic orders in each method, but for weak moments and moves worth under 0.05 eV, and any change that r²SCAN found in a larger supercell is added in each, unless the notes on HSE06 say otherwise. Unless it's noted otherwise, the r²SCAN and rev-vdW-DF2 values are VASP's, shifted by our DFT code's difference from it on single points in r²SCAN. The HSE06 value comes from the same code and supercells as its levels, with no dispersion forces. The rev-vdW-DF2 value comes from single points in VASP on r²SCAN's structures and spins, at each charge within 0.5 eV of the lowest in r²SCAN. HSE06's and rev-vdW-DF2's formation energies haven't been checked against measurements.", "r²SCAN": {"program": "VASP, shifted towards our DFT code", "charge": -1, "energy_eV": -1.56}, "HSE06": {"program": "our DFT code", "charge": -1, "energy_eV": -1.67, "by_charge_with_fermi_level_at_valence_band_top_eV": {"0": -0.43, "−1": 0.6}}, "rev-vdW-DF2": {"program": "VASP, shifted towards our DFT code", "charge": -1, "energy_eV": -2.04}, "agreement": {"on_the_sign": "they agree", "spread_eV": 0.48, "spread_as_percent_of_the_mean_size": 27}}, "explaining_quantities": {"about": "These are for the first supercell, and the charges that came out stable, except those whose energy is only an estimate. Each functional relaxes from the last one's structure, and stops once it's predicted to gain under 8 meV more (16 in r²SCAN, after its first step), so distances may be a few hundredths of an Å off its own minimum, or still the last one's. One k-point can split bonds that should be equal, by as much as 6% for a soft centre in a narrow gap, and so a splitting of that size doesn't show a real distortion. A guest's move off its site may be false too. Orbitals are Kohn–Sham ones at the supercell's one k-point, which misses the band edges, and count from that functional's own valence-band top with no correction for the cell's charge, so they aren't transition levels. The nearest atoms needn't all be bonded.", "host_band_edges_on_r²SCAN's_structure_with_the_mean_potentials_aligned": {"r²SCAN": {"valence_band_top_eV": 0.0, "conduction_band_bottom_eV": 3.81}, "HSE06": {"valence_band_top_eV": -0.63, "conduction_band_bottom_eV": 3.9}}, "host_static_permittivity_in_r²SCAN_principal_values": [8.3, 8.3, 9.5], "r²SCAN": {"moments_and_shares": "within VASP's atomic spheres", "nearest_atoms_of_the_replaced_atom_Å": {"N": [2.08, 2.08, 2.09, 2.11]}, "by_charge": {"0": {"nearest_atoms_Å": {"N": [1.71, 1.71, 1.72, 2.51]}, "guest_off_its_site_Å": 0.41, "largest_move_of_a_host_atom_Å": 0.29, "percent_of_the_trapped_carrier_on_the_guest": 2}, "-1": {"nearest_atoms_Å": {"N": [1.81, 1.81, 1.83, 1.84]}, "guest_off_its_site_Å": 0.03, "largest_move_of_a_host_atom_Å": 0.28, "the_cell's_moment_μB": 0, "highest_filled_orbital": {"eV": 0.11, "percent_on_the_guest": 2}, "lowest_empty_orbital": {"eV": 4.83, "percent_on_the_guest": 0}}}}, "HSE06": {"moments_and_shares": "Hirshfeld's and Voronoi's, in our DFT code", "nearest_atoms_of_the_replaced_atom_Å": {"N": [2.08, 2.08, 2.08, 2.11]}, "by_charge": {"0": {"nearest_atoms_Å": {"N": [1.71, 1.71, 1.72, 2.55]}, "guest_off_its_site_Å": 0.42, "largest_move_of_a_host_atom_Å": 0.29, "the_cell's_moment_μB": 1, "moment_on_the_guest_μB": 0.02, "highest_filled_orbital": {"eV": -0.07, "percent_on_the_guest": 0}, "lowest_empty_orbital": {"eV": 2.03, "percent_on_the_guest": 4}}, "-1": {"nearest_atoms_Å": {"N": [1.81, 1.81, 1.84, 1.85]}, "guest_off_its_site_Å": 0.03, "largest_move_of_a_host_atom_Å": 0.27, "the_cell's_moment_μB": 0, "highest_filled_orbital": {"eV": 0.1, "percent_on_the_guest": 2}, "lowest_empty_orbital": {"eV": 5.61, "percent_on_the_guest": 0}}}}, "DD-RSH-CAM": {"moments_and_shares": "Hirshfeld's and Voronoi's, in our DFT code", "nearest_atoms_of_the_replaced_atom_Å": {"N": [2.08, 2.08, 2.08, 2.11]}, "by_charge": {"+3": {"nearest_atoms_Å": {"N": [1.59, 1.59, 1.71, 2.5]}, "guest_off_its_site_Å": 0.64, "largest_move_of_a_host_atom_Å": 2.07, "the_cell's_moment_μB": 2, "moment_on_the_guest_μB": 0.05, "highest_filled_orbital": {"eV": -0.02, "percent_on_the_guest": 1}, "lowest_empty_orbital": {"eV": 3.54, "percent_on_the_guest": 6}}, "0": {"nearest_atoms_Å": {"N": [1.71, 1.71, 1.72, 2.58]}, "guest_off_its_site_Å": 0.43, "largest_move_of_a_host_atom_Å": 0.28, "the_cell's_moment_μB": 1, "moment_on_the_guest_μB": 0.02, "highest_filled_orbital": {"eV": -0.07, "percent_on_the_guest": 0}, "lowest_empty_orbital": {"eV": 3.31, "percent_on_the_guest": 4}}, "-1": {"nearest_atoms_Å": {"N": [1.81, 1.81, 1.84, 1.85]}, "guest_off_its_site_Å": 0.03, "largest_move_of_a_host_atom_Å": 0.27, "the_cell's_moment_μB": 0, "highest_filled_orbital": {"eV": 0.1, "percent_on_the_guest": 2}, "lowest_empty_orbital": {"eV": 6.39, "percent_on_the_guest": 0}}}}}, "structure": {"host": {"relaxed_in": "r²SCAN", "relaxed_by": "our DFT code", "cell": {"a": 10.17, "b": 6.315, "c": 7.464, "beta": 132.77}, "sites": [["In", "2a", 0, 0, 0], ["Al", "2a", 0.0872, 0, 0.6678], ["Al", "2a", 0.5008, 0, 0.0076], ["Al", "2a", 0.5767, 0, 0.6676], ["Al", "4b", 0.2497, 0.2528, 0.5039], ["Al", "4b", 0.3373, 0.2498, 0.1753], ["N", "2a", 0.2086, 0, 0.0022], ["N", "2a", 0.277, 0, 0.6695], ["N", "2a", 0.6919, 0, 0.0059], ["N", "2a", 0.7506, 0, 0.6437], ["N", "4b", 0.0273, 0.2674, 0.1858], ["N", "4b", 0.439, 0.2528, 0.5054]], "starting_structure": "an ordered model of a disordered alloy, made by putting other elements into a structure from the Materials Project or the Crystallography Open Database and relaxing it with the learned potential PET-OMat"}, "defect_in_r²SCAN": {"supercell_vectors_Å": [[-5.07, 6.315, 5.478], [5.07, 6.315, -5.478], [-5.1, 6.315, -5.481]], "the_16_nearest_atoms_from_the_guest_by_charge_Å": {"0": [["N", -0.18, 1.47, 0.86], ["N", -0.18, -1.47, 0.86], ["N", -0.24, 0.0, -1.71], ["N", 2.51, 0.0, -0.01], ["Al", -2.1, -1.55, 0.91], ["Al", -2.1, 1.54, 0.91], ["N", -2.8, 0.0, 0.01], ["Al", -2.17, 0.0, -1.8], ["Al", 0.37, 1.53, -2.66], ["Al", 0.37, -1.53, -2.66], ["Al", 0.37, -3.08, 0.0], ["Al", 0.37, 3.08, 0.0], ["Al", 0.38, -1.54, 2.67], ["Al", 0.38, 1.54, 2.67], ["Al", 2.89, 1.6, 0.94], ["Al", 2.89, -1.61, 0.94]], "-1": [["N", -0.57, 1.48, 0.87], ["N", -0.57, -1.48, 0.87], ["N", -0.63, 0.0, -1.72], ["N", 1.84, 0.0, -0.01], ["Al", 2.45, 1.53, 0.9], ["Al", 2.45, -1.53, 0.9], ["Al", -2.47, -1.53, 0.89], ["Al", -2.47, 1.53, 0.89], ["Al", 2.48, 0.0, -1.79], ["Al", -0.03, 1.52, -2.66], ["Al", -0.03, -1.52, -2.66], ["Al", -0.03, 3.08, 0.01], ["Al", -0.03, -3.08, 0.01], ["Al", -0.02, 1.55, 2.67], ["Al", -0.02, -1.55, 2.67], ["Al", -2.54, 0.0, -1.79]]}}}, "notes": {"on all the methods": ["Charges from +3 to −1 were calculated, in a supercell of 64 atoms whose images lie 9.8 Å apart. There, at one mean-value k-point, away from Γ, VASP relaxed 79 defect structures with PBEsol, and then, with r²SCAN, the best at each charge that the defect held. A relaxation stops, often at its first step in the second functional, once it is predicted to gain under 4 meV more in the first or 8 meV in the second (16 after its first step), and that gain is counted. One that runs out of steps may have up to 50 meV left. The size correction (after Kumagai and Oba) uses a static permittivity of 8.3 to 9.5 by axis. Of the structures in PBEsol, 40 began from random distortions, at charges of +3, +2, 0 and −1, and 26 of these came to no usable end. Where PBEsol left other forms near the best there, the lowest few were relaxed in r²SCAN too. Last, eight in PBEsol began from the best structure of a nearby charge. That stage found no clearly lower state that is counted.", "Only the nearest neighbours are listed, so longer bonds may be left out.", "Every value leaves out spin–orbit coupling, which in r²SCAN hardly changes the host's gap.", "The host was relaxed with its symmetry kept. On a coarser k-mesh that both codes took, VASP's gap with the supercell's PAW files differs from our DFT code's in HSE06 by −0.011 eV (−0.2%), and in DD-RSH-CAM by −0.041 eV (−0.8%). The conduction-band bottom is set by our DFT code's gap, so depths below it from VASP's cells would change by as much against VASP's own.", "DD-RSH-CAM's share of exact exchange comes from the electronic permittivity in r²SCAN, and wasn't made self-consistent. Fitted to the screening in the random-phase approximation on r²SCAN's bands, its inverse range is 1.43 Å⁻¹.", "The search can still miss a lower structure. In 91 settled defects of a random sample, twelve further random starting structures at each charge that they held lowered the least energy at some Fermi level by over 0.1 eV in 11, in r²SCAN's first supercell. The median of those falls was 0.4 eV (17% of the gap), and the largest 1.9 eV. Counting unstable charges too, 27 of 424 states fell by over 0.1 eV. This record's values include no such further random structures.", "To scale any error here, 0.1 eV is 2.2% of this crystal's gap in HSE06. The tests and other runs of ours that the methods' notes cite mostly used earlier builds of the programs."], "on r²SCAN": ["Aligned by the mean electrostatic potential, HSE06's valence-band top lies 0.63 eV below r²SCAN's, and its conduction-band bottom 0.09 eV above r²SCAN's, whose gap is 3.81 eV with the supercell's settings. Unless it is said below, a deep level stays put while those edges move, so its depth changes by that edge's shift.", "With r²SCAN, VASP also relaxed the states that are stable or nearly so in a larger supercell, of 128 atoms whose images lie 12.0 Å apart, and corrected them likewise. That changed their energies by +0.04 eV at 0, +0.02 eV at 0 with the hole trapped and −0.02 eV at −1. The results include those changes, while the structures and the relaxation that follows a capture are the first cell's. Any other charge takes the change of the nearest one that was repeated without a trapped carrier. Counting from the valence-band top, the first cell alone gave (0/−1) at 1.37 eV.", "At the level (0/−1) the hole is localised on a single N (one with 3 Al and 1 Be neighbours). Its energy is taken from the orbital that it empties, in the distorted cell with that orbital filled, since r²SCAN would spread it out, and moves with the valence-band top from r²SCAN to HSE06. It isn't known whether the defect can turn positive, since no starting structure put a second hole into the first one's distortion.", "At a charge of −1, it has 4 N at 1.81 to 1.84 Å, where In had 4 N at 2.08 to 2.11 Å. At a charge of 0 the defect has the localised hole. 66% of its orbital is on one N. The N's bond to Be, of 1.84 Å, lengthens by 0.67 Å, and its 3 bonds to Al, of 1.89 Å, lengthen by 0.02 Å. The N moves 0.34 Å relative to those neighbours.", "By these energies the crystal can't form from N₂ at 1000 K and 1 bar (−1.03 eV for N), so, of the growths that its competing phases allow, the one that needs the least of that gas is taken, whether or not it is the best. These energies put the crystal 45 meV per atom above its competing phases of other formulas, so it is taken as level with them, which narrows the chemical potentials' range or fixes them.", "At a charge of 0 the defect can capture an electron from the conduction-band bottom, which frees 3.21 eV. The atoms then move, by 1.9 amu^½ Å in mass-weighted distance, and give 1.07 eV to phonons, so the emission peaks at 2.14 eV. Of that relaxation, 0.22 eV is the correction for the cell's size, mostly for the ions' polarisation beyond it. The motion and its forces are only those within the cell. By the forces that set off that motion, the phonons' mean energy is 63 meV, and so the Huang–Rhys factor is 17. That makes the band 0.61 eV wide at half its height in the cold, and 0.67 eV at 300 K. The two states' parabolas cross 1.1 eV up, which is the classical barrier to capture without light. Any error in HSE06's gap passes into these energies. Stiff modes rule the phonons' mean energy, so the Huang–Rhys factor is a lower bound. In our tests of an earlier version of this method in GaN, emission peaks were 0.15 to 0.9 eV too low, or 4 to 26% of its gap.", "With the Fermi level less than 1.94 eV below the conduction-band bottom its energy is below zero, so it would form until it had pushed the Fermi level back.", "HSE06 often makes so wide a gap too narrow, by a few tenths of an eV or, in the widest, by over 2 eV, so levels may lie further from one edge or both than is given, and one just inside the true gap may be missed. The edges' error also passes into the formation energies of charged states, and of those with a shallow or localised carrier.", "The chemical potentials rest on energies at 0 K in r²SCAN, by our DFT code, of the elements, the host and any competing phases, each relaxed within its symmetry and searched for lower magnetic states in small cells. Those phases were picked from lists of known and predicted crystals by earlier calculations and learned potentials' estimates, so one may have been missed. Unmeasured cells that seem to be only the host with a little of the guest weren't counted."], "on HSE06": ["Our DFT code then relaxed the perfect cell and eight of the defect's structures in HSE06, on the same lattice. The perfect cell's atoms moved by up to 0.01 Å, which gained 0.01 eV, and the defect's structures were given the same moves beforehand. The valence-band top and the gap of 4.54 eV are HSE06's by our DFT code for the crystal's own cell, whose atoms were relaxed likewise, but on a k-mesh and with its symmetry kept. That widened the gap by 0.01 eV.", "At each structure's end our DFT code searched for a lower electronic state, with the net spin free. The atoms were held in that search, so it can miss a state that is lower only once they have moved. For the states that count it found none more than 0.03 eV lower.", "At a charge of +1 the defect was also relaxed from this hybrid's state at a charge of 0, with a further hole put on another N nearby, which gave no clearly lower state with that hole trapped.", "With r²SCAN, VASP also relaxed the states that are stable or nearly so in a larger supercell, of 128 atoms whose images lie 12.0 Å apart, and corrected them likewise. That changed their energies by +0.02 eV at 0 and −0.02 eV at −1. HSE06 wasn't run in that cell, and its energies at those charges are given the same changes. Any other charge takes the change of the nearest one that was repeated without a trapped carrier. Where its own hole is spread and not trapped, that state takes the change of the one without it.", "As the Fermi level rises through the gap, the defect's charge goes from 0 to −1. (0/−1) lies 1.03 eV above the valence-band top and 3.51 eV below the conduction-band bottom. No positive state was found to be stable in the gap.", "Counting from the valence-band top, the study from r²SCAN's energies, in HSE06's gap of 4.53 eV on r²SCAN's structure, has (0/−1) at 1.32 eV. That study's energy at a charge of 0 isn't plain r²SCAN's, whose self-interaction tends to spread a carrier. The trapped hole's energy is taken from its orbital, as calculated in the same structure without that carrier.", "At a charge of −1, it has 4 N at 1.81 to 1.85 Å, where In had 4 N at 2.07 to 2.10 Å. At a charge of 0, with one unpaired electron and 66% of the atoms' spin on one N, it has 3 N at 1.71 Å, where In had 4 N at 2.07 to 2.10 Å (of which 1 N is now 2.55 Å away), and lies 0.4 Å off the site.", "At a charge of +1 it can rearrange, but the best such structure that was found misses being stable by 0.48 eV where it comes nearest: it has 4 N at 1.72 to 1.75 Å, where In had 4 N at 2.07 to 2.10 Å, and 2 N atoms have moved 0.9 Å off their sites, and two N have formed a bond of 1.65 Å.", "The defect's own relaxation in HSE06 gained 0.01 eV at +3, 0.03 eV at +2, 0.01 eV at +1, 0.01 eV at 0 and 0.01 eV at −1. With self-interaction taken out, the study in r²SCAN traps a hole 1.32 eV from the valence-band top, at a charge of 0. Methods can differ by half an eV or more on such a carrier, even on one structure.", "At a charge of 0 the defect can capture an electron from the conduction-band bottom, which frees 3.51 eV. The atoms then move, by 2.0 amu^½ Å in mass-weighted distance, and give 1.16 eV to phonons, so the emission peaks at 2.35 eV. Of that relaxation, 0.21 eV is the correction for the cell's size, mostly for the ions' polarisation beyond it. The motion and its forces are only those within the cell. By the forces that set off that motion, the phonons' mean energy is 63 meV, and so the Huang–Rhys factor is 18. That makes the band 0.64 eV wide at half its height in the cold, and 0.70 eV at 300 K. The two states' parabolas cross 1.2 eV up, which is the classical barrier to capture without light. Any error in HSE06's gap passes into these energies. Stiff modes rule the phonons' mean energy, so the Huang–Rhys factor is a lower bound. This hybrid's light, as it's calculated here, wasn't checked against measurement.", "HSE06 often makes so wide a gap too narrow, by a few tenths of an eV or, in the widest, by over 2 eV, so levels may lie further from one edge or both than is given, and one just inside the true gap may be missed.", "The search can miss holes that are trapped on separate anions, and the hybrid was given a further start for them only where its notes say so, on one choice of atoms. So a state with several holes may lie lower than any here, by some tenths of an eV or more, which would move or add levels on the valence band's side."], "on DD-RSH-CAM": ["Our DFT code then relaxed the perfect cell and eight of the defect's structures in DD-RSH-CAM, on the same lattice. The perfect cell's atoms moved by up to 0.01 Å, which gained 0.01 eV, and the defect's structures were given the same moves beforehand. The valence-band top and the gap of 5.22 eV are DD-RSH-CAM's by our DFT code for the crystal's own cell, whose atoms were relaxed likewise, but on a k-mesh and with its symmetry kept. That widened the gap by 0.01 eV. DD-RSH-CAM's share of exact exchange falls from 100% at short range to 22% at long range, which is the inverse of the crystal's electronic permittivity, and is half way between at 0.3 Å.", "At each structure's end our DFT code searched for a lower electronic state, with the net spin free. The atoms were held in that search, so it can miss a state that is lower only once they have moved. For the states that count it found none more than 0.03 eV lower.", "At a charge of +1 the defect was also relaxed from this hybrid's state at a charge of 0, with a further hole put on another N nearby, which gave the state that counts, whose gain on relaxing is from there. It takes the larger supercell's change at 0, whatever is said of its own charge.", "With r²SCAN, VASP also relaxed the states that are stable or nearly so in a larger supercell, of 128 atoms whose images lie 12.0 Å apart, and corrected them likewise. That changed their energies by +0.02 eV at 0 and −0.02 eV at −1. DD-RSH-CAM wasn't run in that cell, and its energies at those charges are given the same changes. Any other charge takes the change of the nearest one that was repeated without a trapped carrier. Where its own hole is spread and not trapped, that state takes the change of the one without it.", "As the Fermi level rises through the gap, the defect's charge goes from +3 to 0, then −1. (+3/0) lies 0.54 eV above the valence-band top and 4.68 eV below the conduction-band bottom. It takes more than one electron at once (negative U), and there the charge +2 lies 0.21 eV higher and +1 lies 0.20 eV higher. (0/−1) lies 1.72 eV above the valence-band top and 3.50 eV below the conduction-band bottom.", "Counting from the valence-band top, the study from r²SCAN's energies, in HSE06's gap of 4.5 eV, has (0/−1) at 1.32 eV. That puts (0/−1) 3.21 eV below HSE06's conduction-band bottom. That study's energy at a charge of 0 isn't plain r²SCAN's, whose self-interaction tends to spread a carrier. The trapped hole's energy is taken from its orbital, as calculated in the same structure without that carrier.", "At a charge of −1, it has 4 N at 1.81 to 1.85 Å, where In had 4 N at 2.07 to 2.11 Å. At a charge of 0, with one unpaired electron and 70% of the atoms' spin on one N, it has 3 N at 1.71 Å, where In had 4 N at 2.07 to 2.11 Å (of which 1 N is now 2.58 Å away), and lies 0.4 Å off the site. At a charge of +3, with two unpaired electrons and 75% of the atoms' spin on two N, it has 3 N at 1.59 to 1.71 Å, where In had 4 N at 2.07 to 2.11 Å (of which 1 N is now 2.50 Å away), and lies 0.6 Å off the site, and one N atom has moved 2.1 Å off its site, and two N have formed a bond of 1.28 Å.", "The defect's own relaxation in DD-RSH-CAM gained 0.06 eV at +3, 0.05 eV at +2, 0.64 eV at +1, 0.03 eV at 0 and 0.02 eV at −1. With self-interaction taken out, the study in r²SCAN traps a hole 1.32 eV from the valence-band top, at a charge of 0. Methods can differ by half an eV or more on such a carrier, even on one structure.", "At a charge of 0 the defect can capture an electron from the conduction-band bottom, which frees 3.50 eV. The atoms then move, by 2.1 amu^½ Å in mass-weighted distance, and give 1.24 eV to phonons, so the emission peaks at 2.26 eV. Of that relaxation, 0.21 eV is the correction for the cell's size, mostly for the ions' polarisation beyond it. The motion and its forces are only those within the cell. By the forces that set off that motion, the phonons' mean energy is 65 meV, and so the Huang–Rhys factor is 19. That makes the band 0.67 eV wide at half its height in the cold, and 0.72 eV at 300 K. The two states' parabolas cross 1.0 eV up, which is the classical barrier to capture without light. Any error in DD-RSH-CAM's gap passes into these energies. Stiff modes rule the phonons' mean energy, so the Huang–Rhys factor is a lower bound. This hybrid's light, as it's calculated here, wasn't checked against measurement.", "The search can miss holes that are trapped on separate anions, and the hybrid was given a further start for them only where its notes say so, on one choice of atoms. So a state with several holes may lie lower than any here, by some tenths of an eV or more, which would move or add levels on the valence band's side.", "A further hole began with its spin parallel to the others. "]}, "run_times": ["HSE06 single point, with a search for lower states, in our DFT code, 2 runs (64 atoms): 42 to 89 s each on 8 vCPUs (AMD EPYC).", "HSE06 relaxation, with a search for lower states, in our DFT code, 9 runs (64 atoms): 68 to 687 s each on 8 vCPUs (AMD EPYC, Intel Xeon).", "HSE06 band edges of the host in our DFT code (16 atoms): 20 s on 16 vCPUs (AMD EPYC).", "HSE06 relaxation of the host's own cell in our DFT code (16 atoms): 82 s on 8 vCPUs (Intel Xeon).", "HSE06 band edges of the host in our DFT code (16 atoms): 69 s on 8 vCPUs (Intel Xeon).", "DD-RSH-CAM single point, with a search for lower states, in our DFT code, 2 runs (64 atoms): 77 to 201 s each on 8 vCPUs (AMD EPYC).", "DD-RSH-CAM relaxation, with a search for lower states, in our DFT code, 9 runs (64 atoms): 85 to 1,271 s each on 8 vCPUs (AMD EPYC, Intel Xeon).", "DD-RSH-CAM band edges of the host in our DFT code (16 atoms): 29 s on 16 vCPUs (AMD EPYC).", "DD-RSH-CAM relaxation of the host's own cell in our DFT code (16 atoms): 123 s on 8 vCPUs (Intel Xeon).", "DD-RSH-CAM band edges of the host in our DFT code (16 atoms): 55 s on 8 vCPUs (Intel Xeon).", "HSE06 single point of a reference in our DFT code, 2 runs (1 to 2 atoms): 10 to 24 s each on 8 vCPUs (AMD EPYC).", "r²SCAN single point, with a search for lower states, in our DFT code, 3 runs (64 atoms): 17 to 39 s each on 8 vCPUs (AMD EPYC).", "r²SCAN single point of a reference in our DFT code, 2 runs (1 to 2 atoms): 2 to 5 s each on 8 vCPUs (AMD EPYC)."]}